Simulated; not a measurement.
{"formula": "BaMgZn2Si2", "space_group": "P-3m1", "property": "optical response and colour of a metal", "method": {"name": "r²SCAN", "program": "dft", "known_error": "In our tests on 21 metals, its reflectance near 633 nm missed the measured one by 4 percentage points in the median, but by 19 to 28 in copper, TiN and AuAl₂, and in an earlier test by 38 in VN."}, "notes": ["The spectrum is that of independent particles, without local fields or spin–orbit coupling. The free electrons' damping isn't calculated, but taken as 0.1 eV. The transitions between bands are smeared by 0.1 eV, and their lifetimes, which would smooth peaks and dips, are left out.", "A reflectance is a flat surface's at normal incidence, and the colour is that of its mirror reflection in daylight. They and ε are means over polarisations. The film is free-standing and has that mean ε, and the sunlight is AM1.5G. The sphere is far smaller than the wavelength, and a value for a range is a mean over photon energy.", "The lowest plasmon is taken as the first energy at which ε₁ rises through zero with an ε₂ under 2, or under 5 if that zero is sharp. The strongest peak of energy loss can lie far higher. Over 8 eV ε₁ often grazes zero, so the plasmon can be many eV wide, and another zero could have counted. Its energy hasn't been tested against measurement."], "structure": {"cell": {"a": 4.252, "c": 8.154}, "sites": [["Ba", "1a", 0, 0, 0], ["Mg", "1b", 0, 0, 0.5], ["Zn", "2d", "1/3", "2/3", 0.3221], ["Si", "2d", "1/3", "2/3", 0.7151]], "relaxed_in": "r²SCAN", "starting_structure": "a calculated one from the Alexandria database"}, "values": {"unscreened_plasma_energy_of_free_electrons_eV": 2.34, "least_unscreened_plasma_energy_over_polarisations_eV": 2.09, "polarisation_of_plasmon_and_onset": "across c", "lowest_plasmon_eV": 12.03, "interband_onset_eV": null, "reflectance_percent": {"450 nm": 52, "550 nm": 50, "633 nm": 48, "650 nm": 48}, "permittivity_at_633_nm": {"ε1": 18, "ε2": 18}, "interband_ε2": {"0.5 eV": 21, "0.75 eV": 14, "1 eV": 15, "1.25 eV": 14, "1.5 eV": 14, "2 eV": 19, "3 eV": 27, "5 eV": 5.8}, "colour_CIELAB": {"L*": 76, "a*": 0, "b*": -3, "C*": 3}, "sunlight_absorbed_by_an_opaque_piece_percent": 52, "daylight_through_a_10_nm_film_percent": 18, "width_of_hyperbolic_range_eV": 0.0, "absorption_of_a_small_sphere_in_water_um2_per_um3": {"400 to 700 nm": 8.3, "700 to 1350 nm": 3.9}, "mean_interband_ε2_from_800_to_2500_nm": 15}, "ground_state": {"method": "r²SCAN", "program": "dft", "energy_above_hull_meV_per_atom": 52, "magnetic_order": "none"}, "notes_on_the_results": {"notes": ["The free electrons' plasma energy is 2.34 eV (2.5 across c and 2.1 along c). The plasmon is given for light polarised across c, where the crystal conducts best. That polarisation's ε₁ first rises through zero at 0.56 eV, but with an ε₂ of 17 that is too damped to count as a plasmon. The lowest zero that is sharp, or has little loss, is the plasmon at 12.03 eV.", "Up to 8 eV, the mean ε₂ of the transitions between bands has a local peak of 27 at 3.0 eV. For light polarised across c, the ε₂ of the transitions between bands is already over 1 at 0.3 eV, the lowest energy that is looked at, so no onset is given. A clear window, in which it stays under 1 just above the plasmon, is looked for only where the plasmon lies under 5 eV.", "At 633 nm, depending on the polarisation, it reflects 50% across c and 44% along c, a contrast of 6 points.", "The absorption of a small sphere of it in water has no strong, clear peak between 0.5 and 5 eV, but rises to 69 μm² per μm³ by 5 eV. The sphere's plasmon needs ε₁ near −3.5 and a small ε₂.", "From 0.3 eV, the lowest energy that is looked at, to 0.56 eV, ε₁ is negative for one polarisation and positive for another, and that is the widest of several such stretches. But to count as hyperbolic it has to be larger in size than ε₂ in both, and no such range is 0.05 eV wide. Within that stretch it comes nearest at 0.42 eV, where ε is −12 + 28i across c and 11 + 39i along c."]}, "run_times": {"this_property": ["r²SCAN single point with independent-particle optics (6 atoms, 576 k-points, 69 bands, k·p interpolation between the k-points): 43 s on 4 vCPUs (AMD EPYC)."]}}